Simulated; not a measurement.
{"formula": "La6P5Te", "space_group": "C2/m", "property": "relaxed structure and formation energy", "method": {"name": "r²SCAN+rVV10", "program": "dft", "known_error": "On compounds with a large volume per atom in our tests, it missed measured formation enthalpies by 0.06 eV per atom and volumes by 1.7% on average. Its competing phases and elements may have used one too. Put on one zero, their energies agreed within 0.13 meV per atom in nine of ten, but about one magnetic run in fifty ended in another state."}, "notes": ["A learned potential took the relaxation's first steps, and DFT finished it. No distortion of lower symmetry was looked for, except any that an order of spins or orbitals brings, so the crystal may be unstable against one.", "The values with spin–orbit coupling rest on a further run, with no atom moved. All the others leave it out.", "The hull is built from a list of measured and predicted phases of these elements, in the same method. Most of those were relaxed by a learned potential and then loosely by DFT, which in a few left the potential's cell as it was.", "The states at the Fermi level are averaged over about 0.1 eV.", "A label such as La1 counts that element's sites, in the structure's order.", "The formation energy is relative to double hcp La, black P (measured enthalpies usually start from red P or else from white P, which lies higher) and trigonal Te.", "Our list of phases has no other structure of this formula, so none was compared."], "values": {"formation_energy_eV_per_atom": -1.856, "energy_above_hull_meV_per_atom": 4, "cohesive_energy_eV_per_atom": 5.66, "band_gap_eV": 0.0, "states_at_fermi_level_per_eV_per_atom": 0.21, "unenhanced_sommerfeld_coefficient_mJ_per_K2_per_mol_of_atoms": 0.49, "density_g_per_cm3": 5.4, "volume_Å3_per_atom": 28.58, "magnetic_order": "none", "formation_energy_with_spin_orbit_eV_per_atom": -1.857, "band_gap_with_spin_orbit_eV": 0.0, "states_at_fermi_level_with_spin_orbit_per_eV_per_atom": 0.21, "dimensions_of_bonding": 3, "is_polar": false, "nearest_neighbours_Å": {"La–P": 2.92, "La–Te": 3.19}, "neighbours": {"La1": "5 P (1 at 2.92, 2 at 3.04 and 2 at 3.05 Å) and 1 Te at 3.20 Å [LaP₅Te octahedron]", "La2": "5 P at 2.96 to 3.09 Å and 1 Te at 3.19 Å [LaP₅Te octahedron, angles 86 to 93°]", "P1": "6 La (2 at 2.92 and 4 at 3.08 Å)", "P2": "6 La (2 at 2.96, 2 at 3.04 and 2 at 3.09 Å)", "P3": "6 La (4 at 3.04 and 2 at 3.05 Å)", "Te": "6 La (4 at 3.19 and 2 at 3.20 Å)"}, "lowest_mixture_of_other_formulas": [{"formula": "LaP", "space_group": "Fm-3m", "share_of_atoms": 0.5, "formation_energy_eV_per_atom": -1.819, "structure_is_from": "the Materials Project"}, {"formula": "La3P2Te", "space_group": "P-3m1", "share_of_atoms": 0.5, "formation_energy_eV_per_atom": -1.9, "structure_is_from": "OQMD"}], "energy_above_that_mixture_meV_per_atom": 4}, "structure": {"cell": {"a": 7.496, "b": 12.975, "c": 7.483, "beta": 109.55}, "sites": [["La", "4i", 0.2374, 0, 0.7596], ["La", "8j", 0.2388, 0.175, 0.2422], ["P", "2a", 0, 0, 0], ["P", "4g", 0, 0.337, 0], ["P", "4h", 0, 0.1672, 0.5], ["Te", "2d", 0, 0.5, 0.5]], "relaxed_in": "r²SCAN+rVV10", "before_relaxation": {"source": "a calculated one from the Alexandria database", "space_group": "C2/m", "cell": {"a": 7.5, "b": 12.975, "c": 7.492, "beta": 109.53}, "sites": [["La", "4i", 0.2371, 0, 0.7596], ["La", "8j", 0.2386, 0.1751, 0.242], ["P", "2a", 0, 0, 0], ["P", "4g", 0, 0.3371, 0], ["P", "4h", 0, 0.1673, 0.5], ["Te", "2d", 0, 0.5, 0.5]]}}, "notes_on_the_results": {"notes": ["Through its 5 P and 1 Te, each La shares edges with 12 La, and corners with 6 La (La–P/Te–La 174 to 180°).", "The relaxed crystal is itself among the listed phases, one from Alexandria.", "No lower state came from starting with parallel spins."]}, "run_times": {"relaxation_and_ground_state": ["The learned potential PET-MAD, first guess at the structure, which DFT may not use (12 atoms): 13 s on 4 vCPUs (Intel Xeon).", "r²SCAN+rVV10 single point (12 atoms, 3×3×3 k-mesh, spin-polarised): 20 s on 4 vCPUs (AMD EPYC).", "r²SCAN+rVV10 single point, 4 runs (12 atoms): from 9 s (96 k-points, light settings) to 19 s (288 k-points) on 16 vCPUs (AMD EPYC), summing to 50 s.", "r²SCAN+rVV10 relaxation (12 atoms, 5×5×5 k-mesh, 4 steps): 14 s on 16 vCPUs (AMD EPYC).", "r²SCAN+rVV10 single point with band energies (12 atoms, 135 k-points, bands at 211 k-points): 24 s on 16 vCPUs (AMD EPYC).", "r²SCAN+rVV10 single point with density of states (12 atoms, 4×4×4 k-mesh, 8×8×8 k-mesh for the density of states): 18 s on 16 vCPUs (AMD EPYC).", "r²SCAN+rVV10+SOC single point with density of states (12 atoms, 4×4×4 k-mesh, 8×8×8 k-mesh for the density of states): 68 s on 16 vCPUs (AMD EPYC).", "Together these used 49 vCPU-minutes."]}}